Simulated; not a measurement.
{"formula": "Sc2ZrN3", "space_group": "Immm", "property": "surface energy and work function", "of": {"face": "(0 1 1)", "termination": "half a plane of Zr, with N at 0.68 Å beneath it as cut"}, "method": {"name": "r²SCAN on a slab", "program": "dft", "known_error": "In our r²SCAN tests, work functions were 0.2 eV too low on average and up to 0.7 (37 faces of 16 crystals), and five elements' mean surface energies within 21% of measurement; compounds' are untested."}, "notes": ["The surface stress is rough: in our test on one face of a metal, it went from 0.8 to 1.9 N/m with the mesh and the thickness.", "The cut leaves half of one plane on each side, and a face that ends in a whole plane can have very different values.", "The slab is bare and stoichiometric. A learned potential (PET-OMat) chose its cut and starting positions, from which r²SCAN relaxed it. A reconstruction may have been missed, and no other thickness was tried."], "values": {"surface_energy_J_per_m2": 2.68, "work_function_eV": 2.76, "tensile_surface_stress_averaged_over_directions_N_per_m": 0.7, "outer_atoms_move_out_from_slab_middle_A": {"Zr": -0.14}}, "structure": {"cell": {"a": 3.202, "b": 4.521, "c": 9.598}, "sites": [["Sc", "4i", 0, 0, 0.3322], ["Zr", "2a", 0, 0, 0], ["N", "2d", 0.5, 0, 0.5], ["N", "4j", 0.5, 0, 0.1659]], "relaxed_in": "r²SCAN", "starting_structure": "a calculated one from the Alexandria database", "slab": {"atoms": 48, "thickness_A": 16.4, "surface_cell": {"a": 5.54, "b": 6.4, "gamma": 106.8}}}, "ground_state": {"method": "r²SCAN", "program": "dft", "energy_above_hull_meV_per_atom": 0, "magnetic_order": "none"}, "notes_on_the_results": {"notes": ["The cut breaks 29.4 Sc–Zr (3.19 to 3.20 Å), 17.7 Zr–N (2.26 Å), 11.8 Sc–N (2.26 Å), 11.8 Sc–Sc (3.19 Å) and 5.9 Zr–Zr (3.20 Å) bonds per nm², for the two new faces together.", "Another cut of this face gives 2.69 J/m², as the mean of its two sides.", "Another cut of this face gives 2.55 J/m², as the mean of its two sides."]}, "run_times": {"this_property": ["The learned potential PET-OMat, first guess at the structure, which DFT may not use (6 atoms): 8 s on 4 vCPUs (AMD EPYC).", "The learned potential PET-OMat, screening and relaxations of candidate slabs, 3 runs (at most 112 atoms): from 25 s (1 face) to 3.5 min (14 faces) on 16 vCPUs (AMD EPYC), summing to 4.4 min.", "r²SCAN relaxation in a fixed cell (30 atoms, 64 k-points, cell with vacuum, 6 steps): 29 s on 16 vCPUs (AMD EPYC).", "r²SCAN single point (30 atoms, 144 k-points, cell with vacuum): 29 s on 16 vCPUs (AMD EPYC).", "r²SCAN single point (6 atoms, 4,176 k-points): 28 s on 4 vCPUs (Intel Xeon 6975P-C).", "r²SCAN relaxation in a fixed cell, 4 runs (cell with vacuum): from 46 s (36 atoms, 48 k-points, 6 steps) to 2.9 min (48 atoms, 42 k-points, 6 steps) on 16 vCPUs, summing to 5.9 min.", "r²SCAN single point, 6 runs: from 26 s (36 atoms, 108 k-points, cell with vacuum) to 92 s (48 atoms, 90 k-points, cell with vacuum) on 16 vCPUs, summing to 5.0 min.", "r²SCAN single point (6 atoms, 2,720 k-points): 48 s on 4 vCPUs (AMD EPYC).", "Together these used 4.4 vCPU-hours.", "These runs were for 5 cuts of its faces together."]}}